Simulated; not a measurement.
{"formula": "TlCuPS3", "space_group": "P2_1/c", "property": "refractive index and optical absorption", "method": {"name": "r²SCAN with spin–orbit coupling, by independent particles, with the shift that would give HSE06's gap without the coupling, and without excitons, local fields or phonons", "program": "dft", "known_error": "In our tests it missed 15 measured gaps of compounds of Tl, Pb or Bi by 0.4 eV on average, mostly too low, and eight refractive indices were 4% too high."}, "notes": ["Each transition is smeared by 0.1 eV, which limits how well an onset is placed.", "Local fields, which are strong in a molecule or a molecular ion, would lower the index most along its bonds, and can halve the birefringence.", "The remaining notes are on the crystal's structure and ground state.", "r²SCAN puts Cu's and Ag's filled d levels too high, so such a compound's gap is typically 0.6 to 1.1 eV too narrow, and can close.", "With spin–orbit coupling a gap in r²SCAN is usually too narrow, so it needn't be nearer the real one than the gap without."], "structure": {"cell": {"a": 7.498, "b": 8.754, "c": 11.095, "beta": 130.9}, "sites": [["Tl", "4e", 0.1913, 0.0235, 0.2592], ["Cu", "4e", 0.4163, 0.1663, 0.7392], ["P", "4e", 0.4253, 0.606, 0.4259], ["S", "4e", 0.1887, 0.5299, 0.199], ["S", "4e", 0.282, 0.7244, 0.5038], ["S", "4e", 0.29, 0.222, 0.018]], "relaxed_in": "r²SCAN", "starting_structure": "a calculated one from the Materials Project"}, "values": {"refractive_index_at_long_wavelengths": 2.55, "electronic_permittivity": 6.51, "refractive_index_at_589_nm": 2.74, "refractive_index_at_589_nm_by_polarisation": {"along b": 2.68, "at 56° from a": 2.72, "at 15° from c": 2.83}, "birefringence_at_long_wavelengths": 0.125, "birefringence_at_589_nm": 0.151, "abbe_number": null, "onset_of_direct_absorption_at_1_per_μm_eV": 2.95, "onset_above_band_gap_eV": 0.26, "onset_of_direct_absorption_at_10_per_μm_eV": 3.36, "direct_absorption_at_589_nm_per_μm": 0, "efficiency_of_an_ideal_solar_cell_0.5_μm_thick_by_direct_absorption_percent": 5.2}, "ground_state": {"method": "r²SCAN", "program": "dft", "energy_above_hull_meV_per_atom": 0, "magnetic_order": "none"}, "notes_on_the_results": {"notes": ["Every transition is moved up by 0.71 eV, which without the coupling would make the least direct gap 3.09 eV, as in HSE06. The coupling narrows r²SCAN's least direct gap by 0.35 eV, to 2.03 eV, which the shift makes 2.74 eV. It narrows r²SCAN's band gap by 0.36 eV, and the same change turns the 3.04 eV in HSE06 into 2.69 eV.", "The polarisations' onsets lie close together: their spread, from where one reaches 1 per μm to where all do, is 0.06 eV.", "Up to 10 eV, the mean ε₂, smoothed by 0.1 eV, has a peak of 8.5 at 6.3 eV.", "The mean index rises by 0.1807 from 656 to 486 nm, for an Abbe number of 9.7, which doesn't count, since the crystal absorbs at or near those wavelengths.", "Sunlight (AM1.5G) offers 4.1 mA/cm² above the band gap of 2.69 eV, of which a film 500 nm thick on a mirror, with no reflection at its front, absorbs 2.4 by direct transitions. With only the radiative loss of a perfect absorber with that gap, a film's efficiency would be 5.2%.", "Without the coupling, by the same functional and shift, absorption would reach 1 per μm at 3.21 eV, which is 0.17 eV above its band gap of 3.04 eV; the spread between polarisations would be 0.11 eV; the index at 589 nm would be 2.70; the Abbe number would be 11.2; a film's efficiency would be 2.7%."]}, "run_times": {"this_property": ["r²SCAN single point (24 atoms, 3×3×3 k-mesh): 21 s on 4 vCPUs (AMD EPYC).", "r²SCAN single point (24 atoms, 72 k-points): 11 s on 16 vCPUs (AMD EPYC).", "HSE06 single point with band energies (24 atoms, 3×3×3 k-mesh, bands at 12 k-points): 61 s on 32 vCPUs (AMD EPYC).", "r²SCAN+SOC single point with band energies (24 atoms, 3×3×3 k-mesh, with a search for the band edges over many further k-points): 29 s on 16 vCPUs (AMD EPYC).", "r²SCAN+SOC single point with independent-particle optics (24 atoms, 48 k-points, 384-point k-mesh for the optics, 204 empty bands): 46 min on 32 vCPUs (AMD EPYC).", "r²SCAN single point with independent-particle optics (24 atoms, 48 k-points, 384-point k-mesh for the optics, 102 empty bands): 2.5 min on 16 vCPUs (AMD EPYC).", "r²SCAN single point with independent-particle optics (24 atoms, 36 k-points, 102 empty bands, k·p interpolation between the k-points): 16 min on 4 vCPUs (AMD EPYC).", "Together these used 27 vCPU-hours."]}}